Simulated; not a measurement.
{"formula": "C13H20Cl2N2Ru", "space_group": "Cc", "property": "effective masses", "method": {"name": "r²SCAN+rVV10 without spin–orbit coupling or phonons, as the bare bands' conductivity masses, averaged over each edge's carriers at 300 K", "program": "The DFT code and BoltzTraP2 26.3.1"}, "notes": ["A carrier's mass is the harmonic mean over directions.", "The distance to the next band is the least at one k-point, among the states within 0.1 eV of the edge.", "Values are capped at 50 mₑ. A heavier mass is only rough, and the interpolation's noise can make it far too light.", "Coordinates of k are in the reciprocal axes of the conventional cell.", "The remaining notes are on the crystal's structure and ground state.", "In a crystal of molecules, the gap in r²SCAN+rVV10 was typically 35 to 45% narrower than by G₀W₀ in our tests."], "structure": {"cell": {"a": 11.863, "b": 10.876, "c": 11.099, "beta": 93.6}, "sites": [["N", "4a", -0.0032, 0.0866, -0.0082], ["N", "4a", 0.0164, 0.1036, 0.5543], ["H", "4a", 0.0743, 0.1774, 0.1486], ["H", "4a", 0.0988, 0.0621, 0.7269], ["H", "4a", 0.1123, 0.3977, 0.1582], ["H", "4a", 0.118, 0.3335, 0.0119], ["H", "4a", 0.106, 0.4621, 0.4161], ["H", "4a", 0.2048, 0.4707, 0.7545], ["H", "4a", 0.19, 0.2522, 0.431], ["H", "4a", 0.2122, 0.0103, 0.9442], ["H", "4a", 0.2365, 0.1963, 0.583], ["H", "4a", 0.2414, 0.1538, 0.8772], ["H", "4a", 0.2878, 0.3368, 0.7397], ["H", "4a", 0.3273, 0.4759, 0.6715], ["H", "4a", 0.2948, 0.2987, 0.0292], ["H", "4a", 0.3327, 0.0274, 0.86], ["H", "4a", 0.34, 0.2458, 0.1824], ["H", "4a", 0.4286, 0.0365, 0.2005], ["H", "4a", 0.4203, 0.1695, 0.6043], ["H", "4a", 0.4248, 0.1038, 0.4585], ["H", "4a", 0.4398, 0.4357, 0.879], ["H", "4a", 0.4838, 0.3424, 0.4327], ["Ru", "4a", 0.0159, 0.3032, 0.5575], ["C", "4a", 0.0505, 0.0923, 0.1047], ["C", "4a", 0.0619, 0.0265, 0.643], ["C", "4a", 0.0827, 0.4082, 0.0637], ["C", "4a", 0.1169, 0.4696, 0.5137], ["C", "4a", 0.1918, 0.3869, 0.5764], ["C", "4a", 0.1952, 0.2675, 0.5278], ["C", "4a", 0.255, 0.4188, 0.6933], ["C", "4a", 0.2797, 0.0738, 0.9224], ["C", "4a", 0.3367, 0.2292, 0.0859], ["C", "4a", 0.3418, 0.1089, 0.0391], ["C", "4a", 0.4178, 0.0283, 0.1029], ["C", "4a", 0.4541, 0.0933, 0.5531], ["C", "4a", 0.478, 0.4676, 0.9638], ["Cl", "4a", 0.0417, 0.2851, 0.7762], ["Cl", "4a", 0.4894, 0.2107, 0.8413]], "relaxed_in": "r²SCAN+rVV10", "starting_structure": "a measured one from the Crystallography Open Database"}, "values": {"electron_mass_mₑ": 5.7, "electron_masses_by_direction_mₑ": {"along c": 2.6, "along b": 6.8, "normal to the bc plane": "over 50"}, "electron_density_of_states_mass_mₑ": 7.0, "effective_density_of_conduction_states_at_300_K_per_cm3": 4.6e+20, "conduction_bottom_at": "zone-boundary point k = (0.5, 0.5, 0)", "distance_to_the_next_conduction_band_eV": 0.03, "hole_mass_mₑ": 12, "hole_masses_by_direction_mₑ": {"along c": 3.9, "along b": "over 50", "normal to the bc plane": "over 50"}, "hole_density_of_states_mass_mₑ": 13, "effective_density_of_valence_states_at_300_K_per_cm3": 1.2e+21, "valence_top_at": "zone-boundary point k = (0.5, 0.5, 0)", "distance_to_the_next_valence_band_eV": 0.0}, "ground_state": {"method": "r²SCAN+rVV10", "program": "dft", "energy_above_hull_meV_per_atom": 188, "magnetic_order": "none"}, "notes_on_the_results": {"notes": ["Electrons, whose edge lies at the zone-boundary point k = (0.5, 0.5, 0): 2.65 mₑ along c, 6.76 along b and 180 normal to the bc plane, with a harmonic mean of 5.65. Their density-of-states mass, with all bands and valleys, is 6.96 mₑ. At the edge's own wavevector, the next band lies 0.17 eV higher. Among the states within 0.1 eV of the edge, that vertical distance falls to about 0.03 eV.", "Holes, whose edge lies at the zone-boundary point k = (0.5, 0.5, 0): 3.90 mₑ along c, 740 along b and over 2000 normal to the bc plane, with a harmonic mean of 11.6. Their density-of-states mass, with all bands and valleys, is 13.1 mₑ. At the edge's own wavevector, the next band lies 0.13 eV lower. Among the states within 0.1 eV of the edge, that vertical distance falls to zero.", "The remaining notes are on the crystal's structure and ground state.", "Its volume ends 6% smaller than in the measured structure from which it began. The calculation leaves out thermal and zero-point expansion."], "on_the_method": {"known_error": "We have no test on crystals of molecules or on bands as narrow as its electrons' and holes', whose masses depend strongly on the functional, and whose real carriers often hop as small polarons."}}, "run_times": {"this_property": ["r²SCAN+rVV10 single point with band energies, 5 runs (76 atoms, 16 k-points): from 43 s (bands at 24 k-points) to 5.8 min (bands at 320 k-points) on 16 vCPUs, summing to 15 min.", "BoltzTraP2, band interpolation and Boltzmann transport (76 atoms, 6 bands, 339 irreducible k-points): 3 s on 4 vCPUs (Intel Xeon).", "Together these used 4.0 vCPU-hours."]}}